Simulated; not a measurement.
{"step": "Ni(C2H5)Cl* → Ni(C2H4)Cl* + H*", "face": "Ni(111)", "about": "Part of a network of reactions for the thermal atomic layer deposition of Ni on itself. The slab was cut from the crystal at rev-vdW-DF2's lattice (a = 3.497 Å), and is 6.1 Å thick, with its lowest 50% of atoms held. It's a magnet in rev-vdW-DF2, with up to 0.7 μB on an atom, and the learned potentials that proposed its structures take no spin. In rev-vdW-DF2's tests of this slab with Cl, CO and an adatom, a finer k-mesh than the energies' moved an energy of adsorption by up to 0.01 eV (0.8%), a wider cell (where the site was the same) by 0.007 eV (0.4%), and more held layers by 0.01 eV (0.6%), where the percentages are of those energies' mean size. r²SCAN+rVV10 makes the clean slab a stronger magnet than rev-vdW-DF2 does (0.81 μB an atom against 0.65), and can stand apart on it: counted from CH₄ and H₂, it puts a C atom 0.48 eV higher, against at most 0.13 on the pure metals without spin.", "method": "Plane-wave PAW DFT in our DFT code. rev-vdW-DF2 made the structures and vibrations, from starts that learned potentials proposed, and r²SCAN+rVV10, optB88-vdW and RPBE are single points on those structures. optB88-vdW is close kin to rev-vdW-DF2, so their agreement shows little, and RPBE has no dispersion, so it binds large fragments too weakly. A star marks what is adsorbed. Each fragment is alone in its cell on a clean face, where a film that grows is crowded and rough. Energies are electronic, with no zero-point energy unless they say so. The slab is Ni64, with its lowest 32 atoms held, in a cell of 0.85 nm² by 22.5 Å, with a dipole correction. Its k-mesh is 2×2 shifted for structures and 3×3 shifted for energies, which are extrapolated from a Gaussian smearing of 0.2 eV. Each energy had a search for lower electronic states. rev-vdW-DF2's also tested for a magnet, and the other methods have spin only where it found one. Wavenumbers are with the slab held still, so by the reduced mass the stretch of a bond to one of its atoms is too low, by up to about half where that atom is much the lighter. Reactants and products are each at their lowest found, and apart, from runs that aren't among those timed here. Atoms count as bonded within 1.22 times the sum of their covalent radii plus 0.1 Å, and hollows of different stacking aren't told apart.", "search": "The learned potential PET-MAD began 18 scans and 40 guesses with the bonds half made, and refined the lowest, which it also tried at 24 other places. Another learned potential climbed from 32 copies of the lowest tops. DFT tried 3 of the lowest paths, and a lower one may exist. Moves between sites and conformers are taken to be faster than the step. One calculator jumped between all these structures, which is the likely cause of any warning on its trajectory's energy.", "known_errors": ["Against 15 barriers of small molecules on Ru, Rh, Ir and NiAl, derived from measurements (three are those of functionals that match molecular beams, one of them RPBE), the mean absolute error was 0.41 eV (46% of the mean size) in rev-vdW-DF2, 0.50 (55%) in r²SCAN+rVV10, 0.35 (39%) in optB88-vdW and 0.16 (18%) in RPBE. On average rev-vdW-DF2 put the 7 from the gas 0.56 eV (77%) too low, the 5 splittings on the surface 0.29 eV (31%) too low and the 3 recombinations 0.28 eV (22%) too high. In rev-vdW-DF2, 29 differences between them of over 0.2 eV (0.87 on average) were 58% off, and 86% had the right sign. So rev-vdW-DF2 missed our pass mark (0.2 eV and 25%, with differences under 50% off and 85% right in sign). RPBE met it. Trends between faces are barely tested. No measured case had a halogen, a precursor or a large ligand, or was on Mo or a silicide.", "In all 26 whole reactions that were checked against tabulated enthalpies (of metal halides, carbonyls and RuO₄), all four methods put the way from the gaseous precursor to the film too far uphill, by a mean 1.6 to 1.9 eV a molecule (47% to 57% of the mean size). Their spread doesn't show this error, and how it's shared among the steps is unknown.", "A random 162 steps were searched again on PET-MAD alone, about three times as hard and from another seed. In rev-vdW-DF2 its top was over 0.1 eV lower (about 14% of a typical barrier) in 24, and that much higher in 11. Only 10 of the lower ones were converged saddles that lead to the products, and those were at most 0.5 eV lower.", "As a test of the program alone, VASP made r²SCAN+rVV10 single points on the same structures for 1099 steps of smaller fragments without spin. Its barriers differed from our DFT code's by a mean 0.004 eV (0.6% of their mean size), and by at most 0.03."], "outcome": "The top is a saddle that was converged on DFT's forces, with a negative curvature along its mode. DFT relaxations from its two sides gave the structures before and after it. Those could stop at 0.05 eV/Å, so either may be a shelf and no true minimum.", "top_above_the_reactants_eV": {"rev-vdW-DF2": 0.56, "r²SCAN+rVV10": 0.69, "optB88-vdW": 0.66, "RPBE": 0.78, "range": "0.22 eV, 33% of their mean size (0.13 eV without RPBE)"}, "reaction_energy_eV": {"rev-vdW-DF2": -0.39, "r²SCAN+rVV10": -0.38, "optB88-vdW": -0.33, "RPBE": -0.3, "range": "0.09 eV, 26% of their mean size (0.06 eV without RPBE)", "signs": "agree"}, "rates": {"about": "By transition-state theory, at kT/h over the highest in free energy of the top and the two sides, with no tunnelling, diffusion or count of equivalent paths. Where two fragments meet, a constant is per site, and is to be multiplied by both coverages. The adsorbate's atoms vibrate harmonically on a rigid slab, with imaginary modes and those under 50 cm⁻¹ raised to that, which understates the entropy of what is loosely bound.", "°C": [200, 300, 400], "forward": {"rev-vdW-DF2_zero_point_change_to_the_top_eV": -0.13, "rev-vdW-DF2_prefactor_over_the_top_at_300_°C_per_s": "1.3e+12", "log10_rate_constant_per_s": {"rev-vdW-DF2": [7.5, 8.3, 8.9], "r²SCAN+rVV10": [6.1, 7.1, 7.9], "optB88-vdW": [6.4, 7.5, 8.2], "RPBE": [5.2, 6.4, 7.3], "range": [2.3, 1.9, 1.6], "range_without_RPBE": [1.4, 1.2, 1.0]}}, "backward": {"rev-vdW-DF2_zero_point_change_to_the_top_eV": -0.06, "rev-vdW-DF2_prefactor_over_the_top_at_300_°C_per_s": "2.2e+12", "log10_rate_constant_per_s": {"rev-vdW-DF2": [2.8, 4.5, 5.7], "r²SCAN+rVV10": [1.5, 3.4, 4.8], "optB88-vdW": [2.4, 4.2, 5.4], "RPBE": [1.5, 3.4, 4.8], "range": [1.3, 1.1, 0.9], "range_without_RPBE": [1.3, 1.1, 0.9]}}}, "in_rev-vdW-DF2": {"apart": {"Ni(C2H5)Cl*": "Ni to 3 Ni; C to 1 Ni; Cl to 1 Ni", "Ni(C2H4)Cl*": "Ni to 3 Ni; Cl to 3 Ni", "H*": "H to 3 Ni"}, "along_the_path": {"before": {"eV_against_the_top_on_the_structures_mesh": -0.54, "parting_C5–H8_Å": 1.1, "bonded": "Ni to 3 Ni; C to 1 Ni; Cl to 1 Ni"}, "top": {"eV_against_the_top_on_the_structures_mesh": 0.0, "parting_C5–H8_Å": 1.41, "bonded": "Ni to 4 Ni; C to 1 Ni (×2); H to 1 Ni; Cl to 2 Ni"}, "after": {"eV_against_the_top_on_the_structures_mesh": -0.76, "parting_C5–H8_Å": 2.82, "bonded": "Ni to 3 Ni; C to 1 Ni; C to 3 Ni; H to 3 Ni; Cl to 1 Ni"}}, "at_the_top": {"bonds_to_the_slab_Å": {"Ni1–Ni(s)": [2.28, 2.38, 2.61, 2.64], "C2–Ni(s)": [2.15], "C5–Ni(s)": [2.12], "H8–Ni(s)": [1.65], "Cl9–Ni(s)": [2.33, 2.43]}, "own_bonds_Å": {"Ni1–C2": 1.94, "C2–H3": 1.14, "C2–H4": 1.1, "C2–C5": 1.47, "C5–H6": 1.09, "C5–H7": 1.1, "Ni1–Cl9": 2.23}, "bader_charge_e": -0.44, "bader_charges_e": {"Ni1": 0.3, "C2": -0.23, "H3": 0.01, "H4": 0.04, "C5": -0.09, "H6": 0.05, "H7": 0.06, "H8": -0.08, "Cl9": -0.5}, "work_function_eV": {"clean": 5.33, "with_it": 4.42}, "d_band_centre_of_the_bonded_atoms_when_clean_eV": -1.46, "moment_of_the_cell_μB": {"clean": 41.45, "with_it": 41.53}, "largest_move_of_a_slab_atom_Å": 0.56, "wavenumbers_cm-1": "633i 70 74 91 111 154 159 201 223 258 391 415 457 645 877 1011 1030 1077 1111 1192 1338 1412 1436 2540 2987 3000 3065", "structure_Å": "Ni1 0.00 0.00 1.86; C2 -1.13 -1.41 2.57; H3 -0.89 -0.61 3.35; H4 -0.52 -2.31 2.73; C5 -2.58 -1.67 2.51; H6 -3.23 -0.87 2.88; H7 -2.89 -2.66 2.87; H8 -3.21 -1.90 1.27; Cl9 1.23 1.84 2.10; Ni(s) 1.77 0.81 0.07; Ni(s) -1.86 -1.28 0.55; Ni(s) -0.78 0.87 -0.10; Ni(s) 0.56 -1.35 -0.01; Ni(s) 0.52 2.99 0.08"}}, "run_times": ["a search for a fragment's poses with the learned potential PET-MAD (73 atoms): 964 s on 16 vCPUs (Intel Xeon).", "a search for a step's saddles with the learned potential PET-MAD (73 atoms): 666 s on 16 vCPUs (Intel Xeon).", "rev-vdW-DF2 search for a saddle and its ends in our DFT code, with the learned potential PET-MAD choosing the steps, 2 runs (73 atoms): 945 to 1,592 s each on 16 vCPUs (AMD EPYC, Intel Xeon).", "rev-vdW-DF2 relaxation of a slab in our DFT code (64 atoms): 78 s on 16 vCPUs (AMD EPYC).", "rev-vdW-DF2 single point on a slab in our DFT code, with a search for lower electronic states, 3 runs (64 to 73 atoms): 145 to 303 s each on 16 vCPUs (AMD EPYC, Intel Xeon).", "r²SCAN+rVV10 single point on a slab in our DFT code, with a search for lower electronic states, 2 runs (64 to 73 atoms): 550 to 897 s each on 16 vCPUs (Intel Xeon).", "optB88-vdW single point on a slab in our DFT code, with a search for lower electronic states, 2 runs (64 to 73 atoms): 158 to 170 s each on 16 vCPUs (AMD EPYC).", "RPBE single point on a slab in our DFT code, with a search for lower electronic states, 2 runs (64 to 73 atoms): 316 to 380 s each on 16 vCPUs (Intel Xeon).", "searches for saddles and their ends with a learned potential, and not DFT (73 atoms): 21 s on one shared H100.", "rev-vdW-DF2 force constants of an adsorbate by finite differences in our DFT code, 2 runs (73 atoms): 626 to 706 s each on 16 vCPUs (AMD EPYC)."]}